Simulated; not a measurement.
{"formula": "Rb6I2BrCl3", "space_group": "C2/m", "property": "spin–orbit splittings at the band edges", "method": {"name": "r²SCAN with spin–orbit coupling", "program": "dft", "known_error": "In our tests on 11 semiconductors with no atom heavier than tellurium, r²SCAN's split-off energies were typically 5% under the measured ones (in Carrier and Wei, arXiv:cond-mat/0403409), while its gaps are usually too narrow, and its spin splittings have had only one test against measurement (Sakano et al., arXiv:1205.3005)."}, "notes": ["The bands, and so the gap, were made self-consistent with spin–orbit coupling, with no atom moved.", "The crystal has an inversion, which with time reversal keeps every level twofold, so no band's spins are split.", "The remaining notes are on the crystal's structure and ground state.", "The gap of a halide in r²SCAN+rVV10 is typically 25 to 35% too narrow, by our tests.", "With spin–orbit coupling a gap in r²SCAN+rVV10 is usually too narrow, so it needn't be nearer the real one than the gap without."], "structure": {"cell": {"a": 21.12, "b": 4.835, "c": 9.699, "beta": 103.49}, "sites": [["Rb", "4i", 0.1592, 0, 0.6016], ["Rb", "4i", 0.1688, 0, 0.0646], ["Rb", "4i", 0.4934, 0, 0.253], ["I", "4i", 0.3333, 0, 0.6663], ["Br", "2a", 0, 0, 0], ["Cl", "2c", 0, 0, 0.5], ["Cl", "4i", 0.3325, 0, 0.1641]], "relaxed_in": "r²SCAN+rVV10", "starting_structure": "a calculated one from the Alexandria database"}, "values": {"r²SCAN_gap_without_the_coupling_eV": 4.46, "r²SCAN_gap_with_the_coupling_eV": 4.23, "valence_top_at": "Γ", "conduction_bottom_at": "Γ", "valence_spin_splitting_meV": 0, "valence_spin_splitting_coefficient_α_eV_Å": 0, "conduction_spin_splitting_meV": 0, "conduction_spin_splitting_coefficient_α_eV_Å": 0}, "ground_state": {"method": "r²SCAN+rVV10", "program": "dft", "energy_above_hull_meV_per_atom": 17, "magnetic_order": "none"}, "notes_on_the_results": {"notes": ["Without the coupling, the valence edge at Γ has three levels within 123 meV. With it, the second pair of levels there lies 183 meV lower than the first, and the third 264 meV lower. The closest fit to one threefold level has a split-off energy of 142 meV. That doesn't count as a value, since the fit misses one of the levels by 44 meV.", "Without the coupling, the conduction edge isn't a threefold level that lies clear of the other bands, so it gets no split-off energy."]}, "run_times": {"this_property": ["r²SCAN single point, 2 runs (12 atoms): 10 s (24 k-points) and 27 s (96 k-points) on 4 vCPUs (Intel Xeon).", "r²SCAN single point with band energies (12 atoms, 24 k-points, bands at 74 k-points): 10 s on 16 vCPUs (AMD EPYC).", "r²SCAN single point with band energies (12 atoms, 24 k-points, bands at 5 k-points): 12 s on 4 vCPUs (Intel Xeon).", "r²SCAN+SOC single point with band energies (12 atoms, 24 k-points, with a search for the band edges over many further k-points): 27 s on 16 vCPUs (Intel Xeon).", "Together these used 13 vCPU-minutes."]}}